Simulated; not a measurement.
{"formula": "Ce2PuO4Se", "space_group": "P4/mmm", "property": "magnetic ordering temperature, exchange couplings and magnons", "method": {"name": "r²SCAN+U (U = 1 eV on Ce and 1 eV on Pu) fit to collinear orders' energies, with a classical Monte Carlo", "program": "The DFT code and UppASD 6.0.2", "known_error": "Our tests had too few crystals with such spins to give its error."}, "notes": ["These values belong to the calculated collinear order, which may well not be the real one, and another order would have others.", "The couplings are from the energies of collinear orders, with the relaxed crystal held. 22 runs were made, in cells of up to 16 atoms, of which 2 are left out, for moments that changed their sizes or directions. The k-meshes have 64 to 128 points. The order's distortion, which is averaged out of the structure, is left out of these runs too. It lowers the calculated order, so the model can understate that order's stability and its ordering temperature.", "The Curie–Weiss temperature is much rougher than an ordering temperature, and can have the wrong sign where couplings compete.", "With a U the couplings and magnons may still be too strong. Classical spins order too low, which can hide that in the temperature.", "The remaining notes are on the crystal's structure and ground state.", "An order of f orbitals can distort a crystal far more here than it really does.", "In our tests on UO₂, CeO₂ and CeF₃, the gap in r²SCAN+U was about 1 to 3 eV too narrow (against the measured gaps in Chen and Kaltsoyannis, J. Phys. Chem. C 126, 11426, 2022; Lukens et al., Chemical Science, 2023; and Itoh et al., Journal of Luminescence, 2009).", "r²SCAN+U can choose the wrong magnetic order, or give one to a crystal that really has none."], "caution": "Some of these results are doubtful; see the notes after them.", "values": {"neel_temperature_K": null}, "structure": {"cell": {"a": 3.92, "c": 9.007}, "sites": [["Ce", "2g", 0, 0, 0.2855], ["Pu", "1c", 0.5, 0.5, 0], ["O", "4i", 0, 0.5, 0.1498], ["Se", "1d", 0.5, 0.5, 0.5]], "relaxed_in": "r²SCAN+U (U = 1 eV on Ce and 1 eV on Pu)", "starting_structure": "a calculated one from the Alexandria database"}, "ground_state": {"method": "r²SCAN+U", "program": "dft", "energy_above_hull_meV_per_atom": 5, "magnetic_order": "antiferromagnetic"}, "notes_on_the_results": {"notes": ["The fit is too poor for any of the figures below to be given as a value. Such a misfit comes from couplings of more than two spins, from orbitals that are filled differently in different orders, or from longer couplings than could be fitted.", "They are fitted to E = −Σ J e·e over pairs of unit vectors, so a positive J favours parallel spins. There are 12 couplings, out to 7.6 Å, which take in those of longer bonds. Of the couplings, 5 are too small to tell from none, and taken as none. The fit has no separate term for one bond within that reach, at 6.71 Å, so its coupling is either missing or taken in by others. The fit misses the energies by 1.3 meV per spin, where those energies span 20 meV per spin. The spins are Ce 0.9 and Pu 4.2 μB, by the orders' net moments. Spin–orbit coupling is left out, and the functional describes the f moments of Ce and Pu badly, so what follows may be far from the truth.", "The chief couplings in meV, each with the first atom's number of such neighbours and how their spins lie: Ce–Pu +4.7 (4 at 3.78 Å, half opposed), −1.4 (4 at 7.01 Å, half opposed); Ce–Ce +4.9 (1 at 3.86 Å, parallel), +2.5 (4 at 5.50 Å, half opposed), −1.6 (4 at 5.54 Å, opposed), +2.3 (4 at 7.56 Å, parallel); Pu–Pu −8.4 (4 at 3.92 Å, half opposed).", "All of one atom's couplings add up to: Ce +20.7, Pu 0.00 meV. In such a sum each counts as positive where it favours this order. In the model, parallel spins lie 2.3 meV per spin below this order, with the structure held.", "Cooled in UppASD, the model ends in a spiral or canted state, 6.4 meV per spin below this order. That gain is 48.1% of the cooled state's energy. In that state the Ce–Pu pairs at 3.78 Å that are opposed in this order have a mean cosine of +0.40, and the Pu–Pu pairs at 3.92 Å that are parallel in this order have a mean cosine of −0.68.", "In a classical Monte Carlo (UppASD) the cooled state orders at 56 K, against 130 K in mean field. That state isn't the collinear order that was calculated. The Curie–Weiss temperature is −72 K for these classical spins.", "With the same couplings, quantum spins that all had one S would have mean-field and Curie–Weiss temperatures (S + 1)/S times as large as these classical ones. But the model's moments differ in size, and if the real spins do too, no such factor holds.", "The remaining notes are on the crystal's structure and ground state.", "The ground state's moments on plutonium are the spins alone, without the orbital moments that spin–orbit coupling brings. The real moments on plutonium, and their order, may be quite different, or they may vanish.", "An order of the f orbitals strains the crystal by up to 1.0% and shifts atoms by up to 0.06 Å, which is averaged out in the structure that is given."]}, "run_times": {"this_property": ["r²SCAN+U single point, 13 runs (16 atoms, spin-polarised): from 56 s to 47 min (both of those: 64 k-points) on 16 vCPUs (Intel Xeon), summing to 3.3 h.", "r²SCAN+U single point, 9 runs (spin-polarised): from 11 min (16 atoms, 72 k-points) to 18 min (16 atoms, 64 k-points) on 4 vCPUs (Intel Xeon), summing to 2.4 h.", "r²SCAN+U single point, with its SCF unconverged, 8 runs (16 atoms, spin-polarised): from 12 min (72 k-points) to 27 min (64 k-points) on 4 vCPUs (Intel Xeon), summing to 2.5 h.", "r²SCAN+U single point, with its SCF unconverged, 3 runs (16 atoms, spin-polarised): from 31 min (72 k-points) to 37 min (64 k-points) on 16 vCPUs (Intel Xeon), summing to 1.7 h.", "UppASD, classical Heisenberg Monte Carlo temperature scan with the model's ground state (6 spins and 62 couplings per cell, supercells of some thousands of spins): 25 s on 16 vCPUs (AMD EPYC).", "Together these used 101 vCPU-hours."]}}